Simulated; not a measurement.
{"formula": "LaNpBr6", "space_group": "P-6", "property": "magnetic ordering temperature, exchange couplings and magnons", "method": {"name": "r²SCAN+U (U = 1 eV on Np) fit to collinear orders' energies, with a classical Monte Carlo", "program": "The DFT code and UppASD 6.0.2", "known_error": "Our tests had too few crystals with such spins to give its error."}, "notes": ["These values belong to the calculated collinear order, which may well not be the real one, and another order would have others.", "The couplings are from the energies of collinear orders, with the relaxed crystal held. 12 runs were made, in cells of up to 32 atoms. The k-meshes have 12 to 27 points. The order's distortion, which is averaged out of the structure, is left out of these runs too. It lowers the calculated order, so the model can understate that order's stability and its ordering temperature.", "The Curie–Weiss temperature is much rougher than an ordering temperature, and can have the wrong sign where couplings compete.", "With the same couplings, quantum spins S would have mean-field and Curie–Weiss temperatures (S + 1)/S times as large as these classical ones.", "With a U the couplings and magnons may still be too strong. Classical spins order too low, which can hide that in the temperature.", "The remaining notes are on the crystal's structure and ground state.", "The ground state's moments on neptunium are the spins alone, without the orbital moments that spin–orbit coupling brings. The real moments on neptunium, and their order, may be quite different, or they may vanish.", "With spin–orbit coupling a gap in r²SCAN+U is usually too narrow, so it needn't be nearer the real one than the gap without.", "r²SCAN+U can choose the wrong magnetic order, or give one to a crystal that really has none."], "caution": "Some of these results are doubtful; see the notes after them.", "values": {"curie_temperature_K": null}, "structure": {"cell": {"a": 8.046, "c": 4.472}, "sites": [["La", "1a", 0, 0, 0], ["Np", "1d", "1/3", "2/3", 0.5], ["Br", "3j", 0.0562, 0.4226, 0], ["Br", "3k", 0.2803, 0.249, 0.5]], "relaxed_in": "r²SCAN+U (U = 1 eV on Np)", "starting_structure": "a calculated one from the Open Quantum Materials Database"}, "ground_state": {"method": "r²SCAN+U", "program": "dft", "energy_above_hull_meV_per_atom": 1, "magnetic_order": "ferromagnetic", "kind_of_order_is_decided_in_this_method": false}, "notes_on_the_results": {"notes": ["The fit is too poor for any of the figures below to be given as a value. Such a misfit comes from couplings of more than two spins, from orbitals that are filled differently in different orders, or from longer couplings than could be fitted.", "They are fitted to E = −Σ J e·e over pairs of unit vectors, so a positive J favours parallel spins. There are 3 couplings, out to 8.9 Å, which take in those of longer bonds. Of the couplings, 2 are too small to tell from none, and taken as none. The fit misses the energies by 0.02 meV per spin, where those energies span 0.14 meV per spin. The spins are Np 4.0 μB, by the orders' net moments. Spin–orbit coupling is left out, and the functional describes the f moments of Np badly, so what follows may be far from the truth.", "The chief couplings in meV, each with the first atom's number of such neighbours: Np–Np −0.05 (2 at 4.47 Å).", "All of one atom's couplings add up to: Np −0.11 meV.", "Cooled in UppASD, the model ends in a spiral or canted state, 0.11 meV per spin below this order. In that state the Np–Np pairs at 4.47 Å that are parallel in this order have a mean cosine of −1.00.", "In a classical Monte Carlo (UppASD) it is disordered even at a twenty-fifth of the 0.41 K of mean field, so no ordering temperature or magnons are given. Its couplings of over a twentieth of the strongest join the spins only into chains. The Curie–Weiss temperature is −0.41 K for these classical spins.", "The remaining notes are on the crystal's structure and ground state.", "The magnetic order is undecided, since the lowest states are too close to rank with confidence.", "The gap depends on the order: in r²SCAN+U and on the same k-points, another state, with opposed spins and no net moment, has a gap that is 0.17 eV wider.", "An order of the f orbitals shifts atoms by up to 0.02 Å, which is averaged out in the structure that is given."]}, "run_times": {"this_property": ["r²SCAN+U single point, 6 runs (16 atoms, spin-polarised): from 77 s (3×3×3 k-mesh) to 2.9 min (24 k-points) on 4 vCPUs (Intel Xeon), summing to 13 min.", "r²SCAN+U single point, 6 runs (32 atoms, spin-polarised): from 71 s to 3.5 min (both of those: 12 k-points) on 16 vCPUs (Intel Xeon), summing to 12 min.", "UppASD, classical Heisenberg Monte Carlo temperature scan with the model's ground state (1 spin and 1 coupling per cell, supercells of some thousands of spins): 17 s on 16 vCPUs (AMD EPYC).", "Together these used 4.2 vCPU-hours."]}}